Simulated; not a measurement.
{"formula": "Y2Ir3AlSi4", "space_group": "P-4m2", "property": "Mössbauer parameters", "of": {"nucleus": "193Ir"}, "method": {"name": "r²SCAN", "program": "dft", "known_error": "These runs use's own PAW data, which differ from the ground state's."}, "notes": ["Spin–orbit coupling is left out, which can move the gradients at and beside Ir. In our tests it moved some heavy elements' by next to nothing, and Bi's in Bi₂Se₃ by over half."], "values": {"sites": {"Ir1": {"isomer_shift_mm_per_s": -0.02, "quadrupole_splitting_mm_per_s": -1.99, "Vzz_1e21_V_per_m2": -12.9, "asymmetry": 0, "Vzz_axis": "along c"}, "Ir2": {"isomer_shift_mm_per_s": 1.3, "quadrupole_splitting_mm_per_s": 0.27, "Vzz_1e21_V_per_m2": 1.75, "asymmetry": 0.04, "Vzz_axis": "at right angles to c"}}, "mean_isomer_shift_mm_per_s": 0.86}, "structure": {"cell": {"a": 4.051, "c": 10.249}, "sites": [["Y", "2g", 0, 0.5, 0.2554], ["Ir", "1a", 0, 0, 0], ["Ir", "2g", 0, 0.5, 0.6248], ["Al", "1b", 0.5, 0.5, 0], ["Si", "1c", 0.5, 0.5, 0.5], ["Si", "1d", 0, 0, 0.5], ["Si", "2g", 0, 0.5, 0.8552]], "relaxed_in": "r²SCAN", "starting_structure": "a calculated one from the Alexandria database"}, "ground_state": {"method": "r²SCAN", "program": "dft", "energy_above_hull_meV_per_atom": 62, "magnetic_order": "none"}, "notes_on_the_results": {"notes": ["The parameters are for atoms at rest. Velocities are for the γ ray of 73 keV. The splitting has the sign of eQVzz, for the ground level's tabulated quadrupole moment Q of +751 mb (Stone, IAEA, INDC(NDS)-0833, 2021). A site's number counts its element's sites in the structure's order.", "By Löwdin's projections in the DFT code, Ir1's d orbitals hold 8.16 electrons, and dxy + dx²−y² − (dxz + dyz)/2 − dz² is +0.01, with z along the axis of Vzz; Ir2's d orbitals hold 8.18 electrons, and dxy + dx²−y² − (dxz + dyz)/2 − dz² is −0.01, with z along the axis of Vzz. These counts move charge from anions to cations, so they compare only between sites with like neighbours, and to about 0.03 electron. A positive imbalance makes Vzz more positive, but uneven p orbitals, which aren't counted, often outweigh it.", "The isomer shift is against Ir metal, from the density at the nucleus by a straight line that is fitted to the measured shifts of 7 sites. So few sites make the known error itself unsure, and five of them are complex ions, which we calculated in salts of our own choice."]}, "run_times": {"this_property": ["r²SCAN single point with electric field gradients (10 atoms, 2,312 k-points): 2.4 min on 4 vCPUs (Intel Xeon).", "r²SCAN single point with electric field gradients on a coarser k-mesh as a check (10 atoms, 1,152 k-points): 39 s on 4 vCPUs (Intel Xeon).", "r²SCAN single point (10 atoms, 576 k-points): 29 s on 4 vCPUs (AMD EPYC).", "Together these used 14 vCPU-minutes."]}}